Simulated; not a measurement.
{"subject": "Diffusion of one Mo adatom on Zr(0001)", "series": ["Adatoms on Zr(0001), in which the adatom changes", "Mo adatoms on metals' close-packed faces, in which the substrate's metal changes"], "substrate": "The cell has Zr₆₄ and one adatom, in 12.74 × 12.74 Å at 60°, and is 22.8 Å high. It was cut from the hcp crystal (a = 3.185 Å in PBEsol, and r²SCAN+rVV10's c/a of 1.589), with close-packed rows along x, and its lowest 32 atoms are held. The clean slab was relaxed in each semilocal method, also from one random shake, which found nothing lower by over 0.02 eV. No other reconstruction was tried, whatever the real face does.", "method": {"PBEsol": "Plane-wave PAW in the DFT code, with a cutoff of 420 eV (the middle of a smooth one), 3 × 3 k-points centred on Γ, Gaussian smearing of 0.15 eV extrapolated to zero, and a dipole correction. Sites and saddles were run without spin, unless a test of each found a lower magnetic state. Each site and saddle is converged to 0.03 eV/Å on DFT's own forces, and each saddle's DFT curvature along its path is negative or nearly zero, unless a doubt says otherwise. Forces had an SCF tolerance of 1e-6 eV an atom, which is looser than the default. Each energy had the default, and the program's search for lower electronic states. In a magnetic slab that search keeps the order of the slab's moments.", "r²SCAN+rVV10": "Converged in the same way at its own lattice constant (+1.5%), with a cutoff of 450 eV. PBEsol's points didn't give its barriers, so it had a search of its own, from those paths.", "RPBE": "Converged in the same way at its own lattice constant (+2.4%), with a cutoff of 420 eV. Its points began at PBEsol's, and it had no search of its own for other sites or paths.", "search": "The learned potential PET-MAD-S v1.6.0 and then PET-OMAD-S v1.0.0, corrected to this case's 32 PBEsol points, proposed the structures. From 6 unlike places it found 1 site and traced 1 path between sites, and 1 exchange with one surface atom, of which DFT followed the lowest if it came within about 0.6 eV of the hops. Every energy here is DFT's, but which sites a saddle joins, and the stability of each point in other directions, rest on that corrected potential.", "left_out": "The energies have no zero-point or thermal part, and no spin–orbit coupling. The cell is neutral, and the surface has no defects but those named."}, "known_errors": ["Against 87 measured barriers on flat faces, mostly of metals, r²SCAN+rVV10's median error is 26% (0.08 eV), more often too high than too low, which misses our mark of 20%. Between cases that share an adatom or a substrate and differ by over 0.1 eV, it has the right order in 169 of 186 pairs, with a mean error of 47% of the mean difference. The measurements have errors too, and those of different laboratories sometimes differ severalfold. On the 67 that all three have, the median errors are 25% in r²SCAN+rVV10, 26% in PBEsol and 19% in RPBE.", "Against 26 measured adsorption energies of metal atoms, nearly all on metals, r²SCAN+rVV10's median error is 26% (0.53 eV; always guessing the measured median gives 15%), and it binds too strongly in 21. That misses our mark of 10%.", "A harder search from other starts, begun on another potential, was made for 24 random cases of this sort. It changed none of 31 barriers by over 0.03 eV, and 2 more had a value in only one of the searches. Rearranged structures are only met by chance, and it met one over 0.1 eV below the usual search's lowest in 1 of those cases. In one its lowest site was 1.6 eV (20%) higher.", "In 15 random cases on flat metals, two more layers with a finer k-mesh and more vacuum changed barriers by a mean of 0.01 eV (2% of their mean size) and at most 0.03 eV, and adsorption energies by a mean of 0.04 eV (1% or less of their mean size) and at most 0.14 eV. In 1 case the larger cell gave no barrier. In one more the two cells' lowest sites were unlike structures, 2.8 eV apart.", "In 11 random cases on flat metals, a wider cell changed barriers by a mean of 0.01 eV (3% of their mean size) and at most 0.07 eV, and adsorption energies by a mean of 0.04 eV (1% of their mean size) and at most 0.11 eV. In one more the two cells' lowest sites were unlike structures, 1.1 eV apart."], "meanings": "An adsorption energy is from the clean slab and the free atom, and is negative where the atom binds. A barrier for hopping is the highest saddle on the lowest route that was found from the adatom's lowest site to a copy of it, less that site's energy. A structure counts as rearranged, and not as a site, if an atom of the slab has left its place, or if the adatom lies over 2 Å below where it would touch the slab from above (by covalent radii). In an exchange the adatom takes a surface atom's place, and that atom becomes the adatom. Its barrier also counts from the lowest site.", "doubts": ["Some of these results are doubtful; see the notes after them."], "energies_eV": {"barrier for hopping, in the easiest direction": {"PBEsol": 0.416, "r²SCAN+rVV10": 0.158, "RPBE": 0.34}, "barrier for exchange with a surface atom": {"PBEsol": 0.321, "r²SCAN+rVV10": 0.481, "RPBE": 0.502}, "adsorption energy": {"PBEsol": -5.189, "r²SCAN+rVV10": -3.79, "RPBE": -3.891}, "energy after an exchange, from the adatom's lowest site": {"PBEsol": -1.209}}, "agreement_between_methods": ["The barrier for hopping spans 0.258 eV among these 3 methods, or 85% of their mean size.", "The adsorption energy spans 1.399 eV among these 3 methods, or 33% of their mean size.", "Of the easiest hop and exchange, the easiest hop is lower in r²SCAN+rVV10 and RPBE, while exchange is lower in PBEsol.", "They agree on the sign of each energy that more than one of them gives."], "rates_per_second": {"about": "At 25, 100, 250 and 400 °C, for crossing one copy of that saddle from the site that its barrier counts from, by transition-state theory with no tunnelling or recrossing. Every method takes PBEsol's prefactors, which treat the adatom alone, on a held slab, as a quantum harmonic oscillator. The prefactors haven't been checked against measurements, and an error of 0.1 eV in a barrier changes a rate 49-fold at 25 °C and 5.6-fold at 400 °C.", "hopping, in the easiest direction": {"prefactor": "2.2e12, 2.2e12, 2.2e12, 2.2e12 (from vibrations of 2.3, 2.4 and 5.4 THz at the site, and 2.6 and 5.2 THz across the saddle)", "note": "The barrier is under 3 kT from 400 °C in r²SCAN+rVV10. The motion is then no longer by separate hops, and the rate is only a scale.", "PBEsol": "2.0e5, 5.2e6, 2.1e8, 1.7e9", "r²SCAN+rVV10": "4.7e9, 1.6e10, 6.5e10, 1.4e11", "RPBE": "3.9e6, 5.6e7, 1.2e9, 6.2e9", "fastest_over_slowest": "2.3e4, 3.1e3, 3.1e2, 85"}, "exchange with a surface atom": {"prefactor": "2.2e12, 2.2e12, 2.2e12, 2.2e12 (assumed to be that for hopping in the easiest direction, so these rates may be tenfold off or more)", "PBEsol": "8.2e6, 1.0e8, 1.8e9, 8.6e9", "r²SCAN+rVV10": "1.6e4, 6.9e5, 5.1e7, 5.4e8", "RPBE": "7.1e3, 3.6e5, 3.2e7, 3.8e8", "fastest_over_slowest": "1.1e3, 2.8e2, 55, 23"}}, "routes_in_PBEsol": {"barrier for hopping, in the easiest direction": "Routes of this height span the whole plane. On the corrected potential one of them has 1 move, of 3.2 Å, and advances by (-3.2, 0.0) Å.", "barrier for exchange with a surface atom": "On the corrected potential the Zr atom that is pushed out ends 2.2 Å from where the adatom was."}, "sites_and_saddles_in_PBEsol": {"lowest site": {"place": "an fcc hollow (above no atom of the second layer)", "nearest_neighbours_A": "1 Zr at 2.50, 2 Zr at 2.51", "height_over_the_clean_slab's_outermost_atom_A": 1.58, "most_displaced_atom_of_the_slab": "Zr, by 0.19 Å", "adatom's_Hirshfeld_moment_muB": 0.0, "change_in_the_work_function_eV": -0.12, "atoms_around_the_adatom_A": "Mo 0.00 0.00 0.00; Zr 1.57 0.92 -1.72; Zr -0.02 -1.83 -1.71; Zr -1.60 0.91 -1.71; Zr 3.04 -1.77 -1.45; Zr -0.02 3.55 -1.46; Zr -3.10 -1.78 -1.46"}, "saddle of the hop": {"energy_over_the_lowest_site_eV": 0.416, "place": "0.6 Å from an hcp hollow (above an atom of the second layer)", "nearest_neighbours_A": "1 Zr at 2.39, 2 Zr at 2.66", "height_over_the_clean_slab's_outermost_atom_A": 1.57, "most_displaced_atom_of_the_slab": "Zr, by 0.47 Å", "adatom's_Hirshfeld_moment_muB": 0.0, "change_in_the_work_function_eV": -0.12, "adatom's_rough_share_of_the_motion_along_the_path": 0.71, "atoms_around_the_adatom_A": "Mo 0.00 0.00 0.00; Zr 0.00 1.25 -2.03; Zr 1.51 -1.61 -1.49; Zr -1.51 -1.61 -1.49; Zr -3.01 1.16 -1.38; Zr 3.01 1.17 -1.38"}, "saddle of the exchange": {"energy_over_the_lowest_site_eV": 0.321, "nearest_neighbours_A": "1 Zr at 2.37, 1 Zr at 2.42, 1 Zr at 2.56, 1 Zr at 2.71", "height_over_the_clean_slab's_outermost_atom_A": 0.53, "most_displaced_atom_of_the_slab": "Zr, by 0.83 Å", "adatom's_Hirshfeld_moment_muB": 0.0, "change_in_the_work_function_eV": -0.03, "adatom's_rough_share_of_the_motion_along_the_path": 0.7, "atoms_around_the_adatom_A": "Mo 0.00 0.00 0.00; Zr 1.12 -2.05 -0.39; Zr -1.26 1.93 -0.75; Zr 2.26 1.17 -0.33; Zr -2.27 -1.45 -0.38; Zr -0.85 -0.63 -2.83; Zr 2.26 -0.63 -2.84; Zr 0.72 2.14 -2.91"}, "end of the exchange": {"energy_over_the_lowest_site_eV": -1.209, "place": "in the place of the atom that it pushed out", "nearest_neighbours_A": "1 Zr at 2.37, 1 Zr at 2.65", "height_over_the_clean_slab's_outermost_atom_A": -0.41, "most_displaced_atom_of_the_slab": "Zr, by 1.87 Å, with its neighbours 1 Mo at 2.37 Å", "adatom's_Hirshfeld_moment_muB": 0.0, "change_in_the_work_function_eV": -0.35, "atoms_around_the_adatom_A": "Mo 0.00 0.00 0.00; Zr 0.80 -0.46 2.19; Zr -1.38 0.79 -2.12; Zr 1.92 0.69 -2.15; Zr 0.36 -2.01 -2.15; Zr 1.75 2.35 0.49; Zr -1.16 -2.69 0.49; Zr -1.37 2.58 0.52; Zr -2.92 -0.10 0.52; Zr 1.81 -2.74 0.35; Zr 3.28 -0.20 0.35; Zr 0.27 3.40 -1.94; Zr -2.81 -1.94 -1.94"}}, "in_the_other_searches": {"r²SCAN+rVV10": {"lowest site": {"place": "0.3 Å from a bridge", "nearest_neighbours_A": "1 Zr at 2.56, 1 Zr at 2.57, 1 Zr at 2.87", "size_of_the_adatom's_moment_muB": 1.9}, "saddle of the easiest hop": {"place": "0.7 Å from an hcp hollow (above an atom of the second layer)", "nearest_neighbours_A": "1 Zr at 2.48, 2 Zr at 2.88", "size_of_the_adatom's_moment_muB": 2.5}}}, "clean_surface": {"work_function_eV": {"PBEsol": 4.28, "r²SCAN+rVV10": 4.06, "RPBE": 4.03}, "top_layer's_d_band_centre_from_the_Fermi_level_eV": {"PBEsol": {"Zr": 1.35}}, "largest_Hirshfeld_moment_of_an_atom_muB": {"PBEsol": 0.0, "r²SCAN+rVV10": 1.06, "RPBE": 0.62}}, "free_atom": {"moment_muB": {"PBEsol": 6.0, "r²SCAN+rVV10": 6.0, "RPBE": 6.0}}, "notes_on_the_results": {"doubts": ["The separate search in r²SCAN+rVV10 gave a lower barrier for hopping in the easiest direction. Its saddle isn't quite PBEsol's, so the difference may be a missed path's, and not the functional's.", "For the lowest site, saddle of the hop, saddle of the exchange and clean slab, the program warned in RPBE that it couldn't confirm the electronic state as the lowest.", "The methods give the adatom unlike spins at its lowest site, with 0.0 μB in PBEsol, 1.9 μB in r²SCAN+rVV10 and 0.1 μB in RPBE.", "The clean slab is magnetic in r²SCAN+rVV10 (up to 1.06 μB on an atom) and RPBE (up to 0.62 μB on an atom), but not in PBEsol. That magnetism may be an error of the functional, which its values then carry."]}, "run_times": ["r²SCAN+rVV10 relaxation of a bulk metal in the DFT code (2 atoms): 15 s on 8 vCPUs (AMD EPYC).", "r²SCAN+rVV10 relaxation of a clean slab (64 atoms): 4,417 s on 16 vCPUs (AMD EPYC).", "PBEsol relaxation of a bulk metal in the DFT code (2 atoms): 10 s on 8 vCPUs (AMD EPYC).", "PBEsol relaxation of a clean slab, 2 runs (64 atoms): 70 to 541 s each on 16 vCPUs (AMD EPYC).", "search for sites and paths on the learned potential PET-MAD-S v1.6.0 (65 atoms): 275 s on 8 vCPUs (AMD EPYC).", "PBEsol single points that steer the search in the DFT code, 7 runs (65 atoms): 37 to 335 s each on 16 vCPUs (AMD EPYC, Intel Xeon).", "search for sites and paths on the learned potential PET-OMAD-S v1.0.0, corrected to the DFT points so far, 20 runs (65 atoms): 106 to 604 s each on 8 vCPUs (AMD EPYC, Intel Xeon).", "PBEsol points that settle a minimum, and its search for lower states, in the DFT code, 2 runs (65 atoms): 505 to 615 s each on 16 vCPUs (Intel Xeon).", "PBEsol points that settle a saddle, and its search for lower states, in the DFT code, 2 runs (65 atoms): 467 to 485 s each on 16 vCPUs (AMD EPYC, Intel Xeon).", "PBEsol single point of a clean slab, with the search for lower states, in the DFT code (64 atoms): 431 s on 16 vCPUs (AMD EPYC).", "PBEsol states of a free atom in the DFT code (1 atoms): 10 s on 8 vCPUs (AMD EPYC).", "PBEsol single points for the adatom's vibrations in the DFT code, 2 runs (65 atoms): 144 to 477 s each on 16 vCPUs (AMD EPYC, Intel Xeon).", "r²SCAN+rVV10 single point of a clean slab, with the search for lower states, in the DFT code (64 atoms): 990 s on 16 vCPUs (AMD EPYC).", "r²SCAN+rVV10 states of a free atom in the DFT code (1 atoms): 25 s on 8 vCPUs (AMD EPYC).", "r²SCAN+rVV10 points that settle a minimum, and its search for lower states, in the DFT code, 2 runs (65 atoms): 1,442 to 3,363 s each on 16 vCPUs (AMD EPYC).", "r²SCAN+rVV10 points that settle a saddle, and its search for lower states, in the DFT code, 5 runs (65 atoms): 2,120 to 6,819 s each on 16 vCPUs (AMD EPYC, Intel Xeon).", "r²SCAN+rVV10 single points that steer the search in the DFT code, 2 runs (65 atoms): 997 to 3,625 s each on 16 vCPUs (AMD EPYC, Intel Xeon).", "r²SCAN+rVV10 points that settle a saddle, and its search for lower states, in the DFT code, 5 runs (65 atoms): 114 to 174 s each on one H100.", "RPBE relaxation of a bulk metal in the DFT code (2 atoms): 9 s on 8 vCPUs (AMD EPYC).", "RPBE relaxation of a clean slab, 2 runs (64 atoms): 153 to 916 s each on 16 vCPUs (Intel Xeon).", "RPBE single point of a clean slab, with the search for lower states, in the DFT code (64 atoms): 1,692 s on 16 vCPUs (Intel Xeon).", "RPBE states of a free atom in the DFT code (1 atoms): 9 s on 8 vCPUs (AMD EPYC).", "RPBE points that settle a minimum, and its search for lower states, in the DFT code (65 atoms): 1,312 s on 16 vCPUs (Intel Xeon).", "RPBE points that settle a saddle, and its search for lower states, in the DFT code, 2 runs (65 atoms): 1,356 to 2,687 s each on 16 vCPUs (AMD EPYC).", "PBEsol points that settle a saddle, and its search for lower states, in the DFT code (65 atoms): 38 s on one H100.", "r²SCAN+rVV10 single points that steer the search in the DFT code (65 atoms): 66 s on one H100.", "r²SCAN+rVV10 points that settle a minimum, and its search for lower states, in the DFT code (65 atoms): 86 s on one H100.", "RPBE points that settle a saddle, and its search for lower states, in the DFT code (65 atoms): 77 s on one H100.", "PBEsol points that settle a minimum, and its search for lower states, in the DFT code (65 atoms): 35 s on one H100.", "RPBE points that settle a minimum, and its search for lower states, in the DFT code (65 atoms): 95 s on one H100."]}